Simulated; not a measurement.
{"formula": "Cs3KHg2Cl8", "space_group": "P-3m1", "property": "effective masses", "method": {"name": "r²SCAN+rVV10 without spin–orbit coupling or phonons, as the bare bands' conductivity masses, averaged over each edge's carriers at 300 K", "program": "The DFT code and BoltzTraP2 26.3.1", "known_error": "We have no test on bands as narrow as its holes', whose masses depend strongly on the functional, and whose real carriers often hop as small polarons, while in our tests the electrons' masses of 12 semiconductors were 8% off HSE06's."}, "notes": ["A carrier's mass is the harmonic mean over directions.", "The distance to the next band is the least at one k-point, among the states within 0.1 eV of the edge.", "Spin–orbit coupling on its heavy atoms can change the masses markedly.", "Spin–orbit coupling splits a degenerate valence top, and can make the holes' density-of-states mass lighter.", "The remaining notes are on the crystal's structure and ground state.", "The gap of a halide in r²SCAN+rVV10 is typically 25 to 35% too narrow, by our tests."], "values": {"electron_mass_mₑ": 0.66, "electron_masses_by_direction_mₑ": {"in the ab plane": 0.64, "along c": 0.71}, "electron_density_of_states_mass_mₑ": 0.63, "effective_density_of_conduction_states_at_300_K_per_cm3": 1.3e+19, "conduction_bottom_at": "Γ", "distance_to_the_next_conduction_band_eV": 0.49, "hole_mass_mₑ": 3.8, "hole_masses_by_direction_mₑ": {"in the ab plane": 2.9, "along c": 12}, "hole_density_of_states_mass_mₑ": 6.0, "effective_density_of_valence_states_at_300_K_per_cm3": 3.6e+20, "valence_top_at": "Γ", "distance_to_the_next_valence_band_eV": 0.0}, "structure": {"cell": {"a": 7.531, "c": 9.934}, "sites": [["Cs", "1a", 0, 0, 0], ["Cs", "2d", "1/3", "2/3", 0.3981], ["K", "1b", 0, 0, 0.5], ["Hg", "2d", "1/3", "2/3", 0.8276], ["Cl", "2d", "1/3", "2/3", 0.0679], ["Cl", "6i", 0.167, 0.833, 0.6961]], "relaxed_in": "r²SCAN+rVV10", "starting_structure": "a calculated one from the Alexandria database"}, "ground_state": {"method": "r²SCAN+rVV10", "program": "dft", "energy_above_hull_meV_per_atom": 57, "magnetic_order": "none"}, "notes_on_the_results": {"notes": ["Two bands meet at the valence top, to within 5 meV."]}, "run_times": {"this_property": ["r²SCAN+rVV10 single point with band energies, 5 runs (14 atoms, 18 k-points): from 11 s (bands at 24 k-points) to 45 s (bands at 320 k-points) on 16 vCPUs (Intel Xeon), summing to 2.0 min.", "BoltzTraP2, band interpolation and Boltzmann transport (14 atoms, 9 bands, 221 irreducible k-points): 6 s on 4 vCPUs (AMD EPYC).", "Together these used 32 vCPU-minutes."]}}